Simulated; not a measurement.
{"material": "amorphous SiO₂/largely crystalline HfO₂ with an oxide layer of 75% W and 25% Pb", "family": "dipole layers between amorphous silica and largely crystalline hafnia", "design": {"dopant": "Pb", "codopant": "W", "share": 75}, "added_cations_1e14_per_cm2": {"Pb": 1.81, "W": 5.44}, "method": "Learned potentials made this structure. NEP89 quenched the two films, and PET-MAD relaxed them, and then, with every mass set to 25 u, melted the middle of the stack at 5000 K, held it at 3200 K for 4.5 ps, cooled it to 1400 K in 9 ps and then to 100 K, and relaxed it. r²SCAN at 500 eV (PAW, Γ point, dipole correction) then relaxed it for up to 12 steps, towards 0.12 eV/Å. Atoms tagged 0 stayed where the potentials put them, and those tagged 2 moved as one body. The undoped stacks' and crystalline oxides' values were calculated beforehand in the DFT code, with the same PAW files. A threshold shift is the vacuum step of a blank, which is the same stack with a layer of HfO₂, less this stack's.", "check_against_measurements": "This method missed its check: for six elements, differences between mean shifts were 0.32 V off, where 0.25 was allowed and predicting no change gives 0.44. That supports a large change's direction, and not its size. The other quantities are unchecked. No measured shift was compared for Pb. No measured shift was compared for W.", "limits": "There is no silicon channel, gate metal or fixed charge, and the layer was put at the interface by hand. The potentials have no explicit long-range electrostatics. PET-MAD's energies favour large dipoles more than r²SCAN's do, so it probably exaggerates differences between layers. The slab's free faces can set its gap. The melt's height is fixed by an assumed volume for each oxide, which the added thickness mostly repeats.", "note": "This is one small glass. Its step scatters from glass to glass by 0.6 to 1.2 V, depending on the layer, so only the mean of many is a prediction. A state's shares are as the DFT code divides it among the atoms, and another division would give other shares.", "zero_of_the_shifts": "The blank only adds HfO₂ to HfO₂, which should shift nothing, yet its vacuum step lies 0.26 ± 0.05 V from that of the stack with no layer, for an unknown cause. So the zero of these shifts is unsure by about that much, and those from the blank were mostly more negative than the measured ones.", "threshold_shift_of_all_cells_V": {"mean": -0.523, "standard_error": 0.065, "cells": 128, "mean_from_the_stack_with_no_layer": -0.258}, "r2SCAN": {"vacuum_step_hafnia_less_silica_eV": -0.506, "slab_gap_eV": 2.839, "highest_filled_state_shares": {"O": 0.95, "Si": 0.0, "Hf": 0.05, "W": 0.0, "Pb": 0.0}, "lowest_empty_state_shares": {"O": 0.39, "Si": 0.0, "Hf": 0.07, "W": 0.53, "Pb": 0.01}, "threshold_shift_V": -1.065, "largest_force_left_eV_per_angstrom": 0.098, "dopants": {"Pb": {"effective_coordination_number": 4.53, "oxygen_bond_angstrom": 2.454, "share_of_its_oxygens_on_Si": 0.11, "share_of_its_oxygens_on_Hf": 0.44}, "W": {"effective_coordination_number": 4.2, "oxygen_bond_angstrom": 1.806, "share_of_its_oxygens_on_Si": 0.08, "share_of_its_oxygens_on_Hf": 0.6}}, "Si_O_Si_bridges": 45, "oxygens_on_one_Si": 6, "O_O_bonds": 0}, "structure_from_the_learned_potentials": {"cell_angstrom": [10.5, 10.5, 30.0], "elements": "O Si Si O O Si Si O O Si O O O O O O Si Si O O O O O Si O O O O O Si O O Si Si Si O O O O O Si O Si O O Si O Si O O O O O O Si Si Si O Si O Si O O O O O Si Si Si O O O O O O O Hf O O Hf Hf O Hf O Hf O O Hf O O O Hf O O Hf O Hf O O Hf O O O O Hf O O O Hf Hf O O O Hf O Hf O Hf O O O Hf O Hf O Hf O O O Hf O O Hf O O Hf O Hf O O O Hf O O O O O W W O O O W O Pb O O O O O O O O O O O O O W Pb W W", "tags": "0111011010010010000011001111000001011000110100110100011000110100110110001221211212112121121222211112112222122112222121112112211212111221221121221111111111111111111111111111", "positions_angstrom": [[3.617, 1.126, 7.173], [9.426, 9.342, 12.536], [7.195, 0.559, 11.214], [8.071, 0.974, 9.933], [2.63, 7.328, 5.347], [6.864, 5.955, 11.624], [4.198, 1.058, 10.968], [6.095, 4.151, 5.584], [6.626, 6.916, 12.874], [1.507, 3.139, 5.97], [9.418, 0.23, 5.801], [1.926, 8.404, 9.695], [2.141, 4.634, 5.73], [0.182, 6.115, 5.793], [6.211, 3.026, 9.945], [10.441, 2.784, 5.637], [6.279, 2.517, 5.774], [1.749, 6.162, 6.123], [7.219, 9.412, 6.652], [8.988, 1.961, 7.724], [3.412, 10.49, 11.937], [7.985, 9.836, 11.911], [2.459, 2.173, 5.073], [8.832, 9.543, 6.753], [6.531, 4.445, 12.138], [4.514, 8.393, 10.86], [0.333, 6.72, 10.731], [7.258, 8.814, 14.622], [9.32, 8.074, 6.357], [2.61, 7.685, 8.442], [4.846, 8.746, 6.114], [6.202, 2.205, 7.373], [6.778, 5.261, 6.574], [6.063, 7.84, 14.105], [9.443, 6.507, 6.729], [0.131, 1.409, 9.65], [7.117, 1.896, 12.144], [1.699, 2.822, 7.564], [9.465, 6.393, 8.36], [7.808, 2.2, 5.322], [1.129, 8.109, 11.064], [5.839, 6.236, 10.411], [3.26, 8.761, 5.89], [1.931, 3.432, 10.778], [5.09, 1.649, 5.057], [9.194, 1.832, 6.099], [5.66, 0.322, 10.697], [3.748, 8.886, 12.194], [9.324, 9.931, 8.252], [8.307, 6.16, 10.895], [3.969, 6.852, 8.756], [2.619, 8.9, 7.368], [6.53, 4.688, 8.074], [0.051, 9.299, 11.344], [6.084, 3.015, 11.562], [3.077, 2.262, 8.2], [6.088, 8.315, 7.02], [6.265, 6.781, 6.529], [9.601, 6.014, 9.946], [9.887, 4.39, 9.924], [3.602, 1.123, 5.543], [4.57, 2.43, 11.81], [8.343, 5.433, 6.23], [1.749, 6.509, 7.73], [4.72, 8.604, 13.462], [9.387, 7.879, 13.224], [5.746, 3.326, 8.451], [9.259, 0.898, 8.899], [5.122, 7.471, 9.71], [5.972, 8.356, 8.652], [3.092, 10.142, 5.04], [4.138, 3.494, 8.301], [6.766, 6.062, 17.676], [0.053, 7.974, 22.937], [0.102, 9.726, 24.891], [4.08, 9.651, 20.555], [1.468, 9.724, 23.416], [3.493, 9.985, 17.61], [6.19, 1.082, 19.167], [6.716, 2.717, 23.435], [9.152, 8.399, 15.132], [5.305, 0.972, 22.946], [7.637, 2.754, 19.544], [3.961, 2.762, 21.144], [9.308, 4.468, 24.527], [1.008, 4.51, 19.269], [8.16, 9.722, 24.957], [10.181, 4.844, 20.785], [1.237, 2.649, 21.291], [7.828, 4.467, 23.148], [6.781, 8.136, 19.28], [6.716, 6.218, 23.435], [2.903, 9.722, 24.951], [8.162, 6.221, 24.957], [1.467, 2.723, 23.414], [0.131, 1.686, 16.158], [5.196, 7.861, 20.709], [1.836, 8.036, 19.226], [4.386, 7.225, 18.844], [6.72, 9.719, 23.43], [1.355, 10.135, 21.242], [1.298, 5.987, 21.277], [5.346, 2.717, 24.907], [5.301, 4.467, 22.948], [1.466, 6.224, 23.416], [2.582, 7.974, 23.132], [9.195, 2.818, 20.82], [7.831, 7.969, 23.143], [9.306, 7.97, 24.526], [5.076, 4.551, 20.845], [6.466, 6.26, 21.302], [5.302, 7.963, 22.948], [8.161, 2.717, 24.96], [9.308, 0.971, 24.526], [5.347, 6.216, 24.907], [2.268, 9.886, 19.506], [0.051, 4.473, 22.935], [5.021, 1.043, 20.91], [3.66, 1.238, 19.231], [0.768, 8.05, 15.634], [0.104, 2.723, 24.892], [2.389, 2.879, 19.669], [6.077, 3.939, 19.141], [4.05, 4.471, 24.529], [5.346, 9.72, 24.898], [8.2, 8.263, 20.694], [3.627, 4.46, 19.318], [2.585, 0.972, 23.13], [6.53, 2.604, 21.289], [4.05, 7.97, 24.529], [2.504, 10.095, 14.974], [6.586, 9.528, 21.391], [10.292, 1.012, 20.915], [2.581, 4.476, 23.133], [0.102, 6.221, 24.893], [5.6, 7.717, 17.361], [0.056, 0.977, 22.935], [4.051, 0.97, 24.527], [0.835, 1.155, 19.125], [8.825, 1.548, 18.34], [7.833, 0.97, 23.14], [2.452, 6.203, 19.595], [2.904, 2.723, 24.943], [2.904, 6.224, 24.948], [10.247, 2.617, 12.259], [1.109, 9.876, 17.56], [1.886, 4.135, 15.103], [2.197, 8.938, 16.24], [10.143, 0.655, 17.47], [3.593, 7.862, 16.351], [8.678, 4.49, 18.876], [10.132, 4.565, 16.73], [4.986, 0.561, 17.781], [5.001, 1.853, 16.639], [4.998, 4.327, 17.167], [5.717, 6.996, 15.437], [2.292, 5.786, 17.362], [9.188, 9.876, 16.675], [6.014, 9.734, 17.124], [7.482, 3.92, 16.343], [9.209, 6.552, 20.603], [2.262, 2.92, 17.534], [2.285, 8.116, 12.234], [9.892, 10.239, 13.829], [3.911, 6.258, 21.084], [9.224, 9.908, 20.362], [8.781, 6.715, 16.19], [3.298, 1.43, 9.641], [1.445, 4.342, 16.757], [1.081, 1.313, 13.97], [8.322, 5.191, 17.172], [0.296, 2.977, 10.651]]}, "structure_after_r2SCAN": {"cell_angstrom": [10.5, 10.5, 30.0], "elements": "O Si Si O O Si Si O O Si O O O O O O Si Si O O O O O Si O O O O O Si O O Si Si Si O O O O O Si O Si O O Si O Si O O O O O O Si Si Si O Si O Si O O O O O Si Si Si O O O O O O O Hf O O Hf Hf O Hf O Hf O O Hf O O O Hf O O Hf O Hf O O Hf O O O O Hf O O O Hf Hf O O O Hf O Hf O Hf O O O Hf O Hf O Hf O O O Hf O O Hf O O Hf O Hf O O O Hf O O O O O W W O O O W O Pb O O O O O O O O O O O O O W Pb W W", "tags": "0111011010010010000011001111000001011000110100110100011000110100110110001221211212112121121222211112112222122112222121112112211212111221221121221111111111111111111111111111", "positions_angstrom": [[3.617, 1.126, 7.173], [9.21, 9.261, 12.464], [7.067, 0.532, 11.143], [7.978, 0.977, 9.888], [2.63, 7.328, 5.347], [6.78, 5.942, 11.635], [4.091, 1.094, 10.952], [6.095, 4.151, 5.584], [6.41, 6.892, 12.865], [1.507, 3.139, 5.97], [9.418, 0.23, 5.801], [1.819, 8.385, 9.648], [2.141, 4.634, 5.73], [0.182, 6.115, 5.793], [6.19, 3.031, 9.949], [10.441, 2.784, 5.637], [6.279, 2.517, 5.774], [1.749, 6.162, 6.123], [7.219, 9.412, 6.652], [8.988, 1.961, 7.724], [3.258, 10.524, 11.861], [7.797, 9.743, 11.769], [2.459, 2.173, 5.073], [8.832, 9.543, 6.753], [6.485, 4.421, 12.141], [4.402, 8.426, 10.801], [0.254, 6.68, 10.728], [6.925, 8.9, 14.473], [9.32, 8.074, 6.357], [2.61, 7.685, 8.442], [4.846, 8.746, 6.114], [6.202, 2.205, 7.373], [6.778, 5.261, 6.574], [5.774, 7.87, 14.025], [9.443, 6.507, 6.729], [0.064, 1.385, 9.699], [7.007, 1.828, 12.126], [1.699, 2.822, 7.564], [9.465, 6.393, 8.36], [7.808, 2.2, 5.322], [0.994, 8.099, 11.005], [5.783, 6.244, 10.407], [3.26, 8.761, 5.89], [1.741, 3.25, 11.169], [5.09, 1.649, 5.057], [9.194, 1.832, 6.099], [5.528, 0.348, 10.619], [3.57, 8.924, 12.099], [9.324, 9.931, 8.252], [8.228, 6.13, 10.894], [3.969, 6.852, 8.756], [2.619, 8.9, 7.368], [6.53, 4.688, 8.074], [-0.129, 9.239, 11.298], [6.025, 2.998, 11.564], [3.077, 2.262, 8.2], [6.088, 8.315, 7.02], [6.265, 6.781, 6.529], [9.527, 5.978, 9.945], [9.849, 4.362, 9.933], [3.602, 1.123, 5.543], [4.495, 2.452, 11.788], [8.343, 5.433, 6.23], [1.749, 6.509, 7.73], [4.482, 8.654, 13.382], [9.11, 7.814, 13.163], [5.746, 3.326, 8.451], [9.209, 0.891, 8.905], [5.098, 7.494, 9.711], [5.972, 8.356, 8.652], [3.092, 10.142, 5.04], [4.138, 3.494, 8.301], [6.094, 6.091, 17.559], [-0.762, 8.015, 22.713], [-0.714, 9.766, 24.668], [3.29, 9.694, 20.39], [0.652, 9.764, 23.193], [2.981, 9.775, 17.558], [5.446, 1.111, 18.961], [5.901, 2.757, 23.211], [8.736, 8.36, 15.06], [4.49, 1.012, 22.723], [6.886, 2.771, 19.337], [3.162, 2.808, 20.902], [8.493, 4.508, 24.303], [0.258, 4.536, 19.039], [7.345, 9.762, 24.733], [9.411, 4.862, 20.552], [0.443, 2.696, 21.062], [7.012, 4.507, 22.925], [6.03, 8.234, 19.061], [5.901, 6.258, 23.211], [2.088, 9.762, 24.727], [7.347, 6.262, 24.733], [0.652, 2.763, 23.19], [-0.652, 1.743, 15.913], [4.399, 7.91, 20.511], [1.174, 8.092, 18.765], [3.712, 7.168, 18.665], [5.904, 9.759, 23.207], [0.565, 10.135, 21.007], [0.497, 6.058, 21.017], [4.531, 2.758, 24.684], [4.485, 4.507, 22.725], [0.651, 6.264, 23.193], [1.767, 8.014, 22.909], [8.396, 2.83, 20.641], [7.015, 8.009, 22.92], [8.491, 8.01, 24.303], [4.296, 4.619, 20.62], [5.673, 6.309, 21.072], [4.487, 8.003, 22.724], [7.346, 2.757, 24.736], [8.493, 1.011, 24.302], [4.532, 6.256, 24.684], [1.53, 9.946, 19.291], [-0.765, 4.513, 22.712], [4.221, 1.104, 20.699], [2.882, 1.24, 18.975], [0.231, 7.955, 15.685], [-0.712, 2.763, 24.669], [1.613, 2.915, 19.442], [5.326, 3.969, 18.941], [3.234, 4.511, 24.305], [4.53, 9.76, 24.674], [7.426, 8.282, 20.519], [2.861, 4.509, 19.092], [1.769, 1.012, 22.907], [5.729, 2.63, 21.069], [3.234, 8.01, 24.305], [1.991, 9.933, 14.862], [5.796, 9.539, 21.175], [9.501, 1.039, 20.711], [1.765, 4.516, 22.909], [-0.713, 6.262, 24.67], [4.976, 7.789, 17.241], [-0.76, 1.017, 22.711], [3.235, 1.01, 24.304], [0.073, 1.206, 18.946], [8.109, 1.568, 18.134], [7.018, 1.01, 22.916], [1.69, 6.242, 19.35], [2.088, 2.763, 24.72], [2.088, 6.265, 24.724], [9.829, 2.523, 12.246], [0.599, 10.135, 17.285], [1.154, 4.12, 14.858], [1.687, 8.848, 16.192], [9.48, 0.719, 17.274], [3.056, 7.73, 16.159], [7.964, 4.47, 18.691], [9.398, 4.542, 16.524], [4.324, 0.571, 17.559], [4.209, 1.865, 16.423], [4.275, 4.436, 16.973], [5.328, 7.084, 15.347], [1.566, 5.768, 17.124], [8.623, 9.818, 16.598], [5.402, 9.844, 16.832], [6.73, 3.979, 16.141], [8.405, 6.555, 20.381], [1.491, 2.912, 17.31], [2.135, 8.137, 12.169], [9.596, 10.186, 13.752], [3.099, 6.308, 20.886], [8.436, 9.934, 20.188], [8.155, 6.725, 16.068], [3.188, 1.483, 9.642], [0.706, 4.339, 16.513], [0.674, 1.319, 13.983], [7.609, 5.207, 17.0], [0.124, 2.917, 10.757]]}, "run_times": ["melt and quench of 2 cells with the learned potential PET-MAD, 64 runs (172 atoms): 2,232 to 5,396 s each on 4 vCPUs (AMD EPYC, Intel Xeon).", "r²SCAN relaxation, 128 runs (172 atoms): 120 to 1,000 s each on 16 vCPUs (AMD EPYC, Intel Xeon).", "HSE06 single point, 4 runs (172 atoms): 479 to 562 s each on 16 vCPUs (AMD EPYC)."]}